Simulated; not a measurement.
{"property": "segregation of a dopant, solute or vacancy to a planar fault", "host": "Ir", "host_structure": "fcc", "fault": "coherent twin boundary on (1 1 1)", "guest": "Be on a site of Ir", "series": ["Guests on sites of Ir at the coherent twin boundary on (1 1 1) in fcc Ir"], "definition": "A segregation energy is that of the cell with the guest at a site, less that with it at the reference, 8.9 Å from the fault's middle. A negative one means that the fault binds the guest.", "method": "r²SCAN, with plane waves and PAW, in a fixed periodic cell of 192 sites, in which the faults lie 18 Å apart and the guest 9.4 Å from its images. The learned potential PET-MAD, which knows no charge, relaxed 15 starts, with the guest or its neighbours pushed off each site. r²SCAN relaxed every atom, from each ideal site, keeping each start's symmetry. The plane waves faded out smoothly about a cutoff of 570 eV, with Gaussian smearing of 0.2 eV, and energies are taken to zero width. It was relaxed on 4×4×1 k-points, and its energy is on 7×7×2. The DFT code's search for lower electronic states ran on each final structure, on the coarser mesh, and included magnetic ones. PBEsol and RPBE repeated the main sites as single points on r²SCAN's structures, at 330 and 330 eV. The structures were scaled by 0.996 for PBEsol and 1.011 for RPBE, which brings the pure host to that functional's own volume. There is no spin–orbit coupling, and no vibration or temperature. Neighbours are listed out to 3.32 Å, or to 1.22 times the nearest one's distance if that is more.", "known_errors": "No segregation energy has been checked directly. The changes that they imply in an intrinsic fault's energy missed their check against four measured alloys of Cu and Ag, with 5 to 10% of solute: all fell, as measured, but the median error was 75% (8 mJ/m²), and the three of Cu fell too far. Wider or longer cells, or denser k-meshes, moved the energies of ten substitutional solutes in nonmagnetic elemental metals by 0.005 eV (5%) on average, and at most by 0.02. Larger cells weren't tried in compounds. A search with three times the starts and no symmetry changed one of 13 cases drawn at random, none of them an interstitial, by over 0.01 eV. That was Ni in TiN, by 0.06, which can leave its site in several directions. A metal's expansion is an estimate, corrected by the finer mesh's stress and a guessed stiffness, and can differ by 0.05 Å from its relaxed structure's.", "segregation_energy_on_the_site_nearest_the_fault's_middle_eV": {"r2SCAN": -0.173, "PBEsol": -0.183, "RPBE": -0.163}, "agreement": "The methods agree on the sign. They span 0.02, or 12% of their mean size.", "sites": [{"height_ang": 0.0, "segregation_energy_eV": {"r2SCAN": -0.173, "PBEsol": -0.183, "RPBE": -0.163}, "r2SCAN": {"without_the_guest": {"stacking": "hexagonal", "neighbours_ang": "6 Ir at 2.719, 6 Ir at 2.727", "bader_charge_e": -0.02}, "neighbours_ang": "6 Ir at 2.683, 6 Ir at 2.692", "move_off_the_site_ang": 0.0, "bader_charge_e": 1.63, "segregation_on_the_coarser_mesh_eV": -0.165}}, {"height_ang": -2.23, "segregation_energy_eV": {"r2SCAN": -0.132, "PBEsol": -0.115, "RPBE": -0.111}, "r2SCAN": {"without_the_guest": {"stacking": "cubic", "neighbours_ang": "3 Ir at 2.710, 6 Ir at 2.719, 3 Ir at 2.727", "bader_charge_e": 0.01}, "neighbours_ang": "9 Ir at 2.674, 3 Ir at 2.701", "move_off_the_site_ang": 0.02, "bader_charge_e": 1.64, "segregation_on_the_coarser_mesh_eV": -0.135}}, {"height_ang": -4.44, "segregation_energy_eV": {"r2SCAN": 0.014}, "r2SCAN": {"without_the_guest": {"stacking": "cubic", "neighbours_ang": "3 Ir at 2.710, 9 Ir at 2.720", "bader_charge_e": 0.0}, "neighbours_ang": "3 Ir at 2.673, 6 Ir at 2.679, 3 Ir at 2.694", "move_off_the_site_ang": 0.0, "bader_charge_e": 1.63, "segregation_on_the_coarser_mesh_eV": 0.013}}, {"height_ang": -6.66, "segregation_energy_eV": {"r2SCAN": 0.024}, "r2SCAN": {"without_the_guest": {"stacking": "cubic", "neighbours_ang": "12 Ir at 2.720", "bader_charge_e": 0.0}, "neighbours_ang": "6 Ir at 2.679, 3 Ir at 2.688, 3 Ir at 2.695", "move_off_the_site_ang": 0.0, "bader_charge_e": 1.63, "segregation_on_the_coarser_mesh_eV": 0.031}}, {"height_ang": -8.88, "role": "the reference", "stands_at_eV": 0.0, "r2SCAN": {"without_the_guest": {"stacking": "cubic", "neighbours_ang": "12 Ir at 2.719", "bader_charge_e": 0.0}, "neighbours_ang": "6 Ir at 2.679, 6 Ir at 2.689", "move_off_the_site_ang": 0.0, "bader_charge_e": 1.63}}], "change_in_the_fault's_energy_for_each_percent_of_those_sites_mJ_per_m2": {"about": "It's an estimate for dilute guests spread at random, with no segregation. One part sums the energies on the 5 atomic planes of Ir nearest the fault, and is uncertain by about 3.0, from the reference alone. The other is from the fault's own stress, as each per cent changes the lattice by −0.088%, taken as alike along all axes.", "r2SCAN": -9.5, "its_parts": {"from_the_sites": -10.3, "from_the_lattice": 0.8}}, "relaxation_volume_at_the_reference_from_the_cell's_pressure_r2SCAN_ang3": -3.7, "clean_fault_r2SCAN": {"energy_mJ_per_m2": 203, "expansion_along_the_normal_ang": 0.0, "volume_for_each_site_ang3": 14.22}, "perfect_crystal_r2SCAN": {"space_group": "Fm-3m (225)", "unstrained_cell_to_which_the_indices_refer": {"a_ang": 3.845, "b_ang": 3.845, "c_ang": 3.845, "alpha": 90.0, "beta": 90.0, "gamma": 90.0}, "bulk_modulus_at_fixed_shape_and_sites_GPa": 377}, "structures_r2SCAN": {"about": "The atoms are those nearest the guest, in Å from it, with z along the fault's normal.", "cell_ang": [[8.157, -4.709, 0.0], [0.0, 9.419, 0.0], [0.0, 0.0, 35.528]], "at_a_height_of_0.0_ang": ["Be 0.000 0.000 0.000", "Ir -1.342 0.775 -2.190", "Ir -1.342 0.775 2.190", "Ir 0.000 -1.549 -2.190", "Ir 0.000 -1.549 2.190", "Ir 1.342 0.775 -2.190", "Ir 1.342 0.775 2.190", "Ir 1.338 2.336 0.000", "Ir 2.692 -0.009 0.000", "Ir -1.354 -2.327 0.000", "Ir 1.354 -2.327 0.000", "Ir -2.692 -0.009 0.000", "Ir -1.338 2.336 0.000", "Ir -2.708 -1.564 -2.217", "Ir -2.708 -1.564 2.217", "Ir 2.708 -1.564 -2.217", "Ir 2.708 -1.564 2.217", "Ir 0.000 3.127 -2.217", "Ir 0.000 3.127 2.217", "Ir -1.357 -0.783 -4.425", "Ir -1.357 -0.783 4.425", "Ir 0.000 1.567 -4.425", "Ir 0.000 1.567 4.425", "Ir 1.357 -0.783 -4.425", "Ir 1.357 -0.783 4.425", "Ir 4.074 0.788 -2.218", "Ir 4.074 0.788 2.218", "Ir -2.720 3.134 -2.218", "Ir -2.720 3.134 2.218", "Ir -1.354 -3.922 -2.218"], "at_the_reference": ["Be 0.000 0.000 0.000", "Ir 1.339 2.320 0.000", "Ir 2.679 0.000 0.000", "Ir -1.339 -2.320 0.000", "Ir 1.339 -2.320 0.000", "Ir -2.679 0.000 0.000", "Ir -1.339 2.320 0.000", "Ir 1.345 0.776 -2.196", "Ir -1.345 -0.776 2.196", "Ir 1.345 -0.776 2.196", "Ir 0.000 -1.553 -2.196", "Ir 0.000 1.553 2.196", "Ir -1.345 0.776 -2.196", "Ir 2.711 1.565 2.207", "Ir -2.711 -1.565 -2.207", "Ir 0.000 -3.130 2.207", "Ir 2.711 -1.565 -2.207", "Ir -2.711 1.565 2.207", "Ir 0.000 3.130 -2.207", "Ir 1.357 0.783 4.435", "Ir -1.357 -0.783 -4.435", "Ir 0.000 -1.566 4.435", "Ir 1.357 -0.783 -4.435", "Ir -1.357 0.783 4.435", "Ir 0.000 1.566 -4.435", "Ir -4.077 -0.789 2.212", "Ir 2.722 3.136 -2.212", "Ir -2.722 -3.136 2.212", "Ir 4.077 0.789 -2.212", "Ir -1.355 -3.926 -2.212"]}, "run_times": ["r²SCAN relaxation of the perfect crystal, in the DFT code (1 atoms): 14 s on 8 vCPUs (AMD EPYC).", "r²SCAN relaxation of a fault, with single points of it and of the perfect crystal, in the DFT code, in which at least one calculation stopped for want of memory (16 atoms): 831 s on 16 vCPUs (AMD EPYC).", "a search of a guest's sites and forms on the learned potential PET-MAD (192 atoms): 128 s on 16 vCPUs (AMD EPYC).", "r²SCAN runs of the wide cell without a guest, in the DFT code (192 atoms): 143 s on 16 vCPUs (AMD EPYC).", "r²SCAN runs of the wide cell without a guest, in the DFT code (192 atoms): 569 s on 32 vCPUs (AMD EPYC).", "r²SCAN relaxation and single point of a guest at one site, in the DFT code, 5 runs (192 atoms): 2,216 to 3,972 s each on 32 vCPUs (AMD EPYC).", "PBEsol search for the perfect crystal's volume, in the DFT code (1 atoms): 5 s on 8 vCPUs (AMD EPYC).", "PBEsol single points on r²SCAN's structures, in the DFT code, 3 runs (192 atoms): 1,148 to 1,540 s each on 16 vCPUs (AMD EPYC).", "RPBE search for the perfect crystal's volume, in the DFT code (1 atoms): 4 s on 8 vCPUs (AMD EPYC).", "RPBE single points on r²SCAN's structures, in the DFT code, 3 runs (192 atoms): 708 to 1,905 s each on 16 vCPUs (AMD EPYC)."]}